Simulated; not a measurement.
{"formula": "MnB2", "space_group": "P6/mmm", "property": "relaxed structure and ground state", "method": {"name": "LDA", "program": "dft", "in_general": "The crystal is relaxed with density functional theory in a plane-wave PAW code, using LDA, the local density approximation, with spin. DFT starts from a learned potential's guess (PET-MAD or PET-OMat) where that lies near the starting structure, and from the starting structure too where the guess goes far. A few collinear magnetic orders are tried wherever a moment survives, and the relaxation keeps the starting symmetry unless such an order lowers it. All this is at 0 K, for perfectly ordered crystals, without zero-point energy, spin–orbit coupling, a Hubbard U or long-range dispersion forces.", "caveats": ["Its PAW files were made for PBE, and in tests two programs' LDA formation energies typically differed by 0.01 eV per atom, and by 0.02 in oxides."]}, "structure": {"cell": {"a": 2.959, "c": 2.839}, "sites": [["Mn", "1a", 0, 0, 0], ["B", "2d", "1/3", "2/3", 0.5]], "relaxed_in": "LDA", "starting_structure": "a measured one from the Crystallography Open Database", "before_relaxation": {"space_group": "P6/mmm", "cell": {"a": 3.007, "c": 3.037}, "sites": [["Mn", "1a", 0, 0, 0], ["B", "2d", "1/3", "2/3", 0.5]]}}, "values": {"volume_Å3_per_atom": 7.17, "density_g_per_cm3": 5.91, "formation_energy_eV_per_atom": -0.284, "band_gap_eV": 0.0, "magnetic_order": "antiferromagnetic", "net_spin_moment_μB_per_formula_unit": 0.0, "largest_atomic_spin_moment_μB": 1.86}, "measured": ["Measured at an unlisted temperature: a = 3.007 Å and c = 3.037 Å (Acta Chemica Scandinavica, 1960; COD 9015638). The relaxed volume is 9.5% smaller."], "notes_on_the_results": {"notes": ["Relaxed MnB₂: space group P6/mmm, 3 atoms in the primitive cell, 7.17 Å³ per atom, 5.91 g/cm³", "Neighbours: Mn has 12 B at 2.22 Å and 8 Mn (2 at 2.84 and 6 at 2.96 Å). B has 3 B at 1.71 Å and 6 Mn at 2.22 Å.", "Formation energy: −0.284 eV per atom, from α-Mn (space group I-43m) and α-rhombohedral B (space group R-3m).", "Magnetism: antiferromagnetic, with no net moment. Spins are opposed in all of the Mn–Mn pairs at 2.84 Å and in none at 2.96 Å. The spins form alternating (001) layers, 2.8 Å apart. The moments within atomic spheres, whose radii are about 0.4 of each atom's shortest bond and so grow with it, are Mn ±1.86 μB.", "This is the lowest state found from 13 collinear starts. On the structure relaxed from parallel spins, rougher runs with fewer k-points give the states these energies in meV per Mn, by the share of Mn–Mn pairs that are opposed: this order (all at 2.84 Å, none at 2.95 Å and none at 5.10 Å), −29; half at 2.84 Å, none at 2.95 Å and none at 5.10 Å, −1.0; parallel, 0; none at 2.84 Å, 1/3 at 2.95 Å and 2/3 at 5.10 Å (1.5 μB on Mn), +51. With each relaxed and with the full k-points, this state lies 31 meV per Mn below parallel spins. The list leaves out further states, from +124 up.", "Band gap (LDA): none, so it is a metal. Its electrons could fill whole bands, but these overlap the next by at least 0.97 eV. The density of states at the Fermi level, averaged over about 0.1 eV, is 0.23 per eV per atom."]}, "run_times": {"this_calculation": ["LDA single point, 15 runs: from 1 s (3 atoms, 12×12×12 k-mesh, light settings) to 7 s (6 atoms, 2,601 k-points, spin-polarised) on 4 vCPUs, summing to 56 s.", "LDA relaxation, 2 runs (spin-polarised): 16 s (6 atoms, 1,183 k-points, 6 steps) and 18 s (3 atoms, 13×13×13 k-mesh, 5 steps) on 4 vCPUs.", "LDA relaxation, 2 runs (spin-polarised): 6 s (3 atoms, 11,132 k-points, 4 steps) and 9 s (6 atoms, 1,215 k-points, 8 steps) on 16 vCPUs (AMD EPYC).", "LDA single point with band energies (6 atoms, 2,601 k-points, bands at 372 k-points, spin-polarised): 11 s on 4 vCPUs (AMD EPYC).", "Together these used 11 vCPU-minutes."]}}